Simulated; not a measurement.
{"formula": "Sc4InSe6", "space_group": "Cmcm", "property": "Bader charges", "method": {"name": "r²SCAN, with Bader's analysis of the density", "program": "our DFT code", "known_error": "In our tests on over 100 crystals, our DFT code's and VASP's mean charges of an element differed by 0.01 e in the median, and by about 0.3 e at most, in perchlorates, where our DFT code's match a calculation with all the electrons."}, "notes": ["Sites are numbered by element in the order of the structure's list, and are given only where an element's atoms differ by 0.05 e or more.", "A Bader charge is not an oxidation state: in a salt it's usually smaller, and in an alloy it also counts how the atoms share the space.", "Our own script averages the atoms' charges, and gives any maximum of the density on a bond between two like atoms of a non-metal or metalloid to those atoms.", "Electrons between the atoms, as in an electride, count as an atom's unless the density has a maximum there."], "values": {"mean_charges_e": {"Sc": 1.73, "In": 0.7, "Se": -1.27}, "charges_of_unlike_sites_e": {"Se1": -1.45, "Se2": -1.09, "Se3": -1.38, "Se4": -1.17}, "mean_basin_volumes_Å3": {"Sc": 11.2, "In": 24.8, "Se": 31.4}}, "structure": {"cell": {"a": 3.901, "b": 12.982, "c": 20.413}, "sites": [["Sc", "8f", 0, 0.0895, 0.1302], ["Sc", "8f", 0, 0.3656, 0.0409], ["In", "4c", 0, 0.8268, 0.25], ["Se", "4a", 0, 0, 0], ["Se", "4c", 0, 0.1553, 0.25], ["Se", "8f", 0, 0.273, 0.5816], ["Se", "8f", 0, 0.4572, 0.1544]], "relaxed_in": "r²SCAN", "starting_structure": "a calculated one from the Alexandria database"}, "ground_state": {"method": "r²SCAN", "program": "our DFT code", "energy_above_hull_meV_per_atom": 114, "magnetic_order": "none"}, "run_times": {"this_property": ["Our DFT code, r²SCAN single point with Bader charges (22 atoms, 216 k-points): 65 s on 16 vCPUs (Intel Xeon)."]}}